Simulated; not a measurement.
{"formula": "KBaB5O9", "space_group": "P2_1/c", "property": "relaxed structure and ground state", "method": {"name": "r²SCAN", "program": "dft", "in_general": "The crystal is relaxed with density functional theory in a plane-wave PAW code, using r²SCAN, a meta-GGA functional, with spin. DFT starts from a learned potential's guess (PET-MAD or PET-OMat) where that lies near the starting structure, and from the starting structure too where the guess goes far. A few collinear magnetic orders are tried wherever a moment survives, and the relaxation keeps the starting symmetry unless such an order lowers it. All this is at 0 K, for perfectly ordered crystals, without zero-point energy, spin–orbit coupling, a Hubbard U or long-range dispersion forces."}, "structure": {"cell": {"a": 6.69, "b": 14.509, "c": 8.482, "beta": 104.49}, "sites": [["K", "4e", 0.0335, 0.0856, 0.3411], ["Ba", "4e", 0.4079, 0.7273, 0.4442], ["B", "4e", 0.0457, 0.1537, 0.8599], ["B", "4e", 0.0847, 0.2443, 0.6185], ["B", "4e", 0.2968, 0.5617, 0.729], ["B", "4e", 0.3313, 0.1155, 0.7288], ["B", "4e", 0.42, 0.548, 0.1739], ["O", "4e", 0.0078, 0.1848, 0.0156], ["O", "4e", 0.0147, 0.7305, 0.7604], ["O", "4e", 0.0912, 0.5744, 0.6964], ["O", "4e", 0.2456, 0.1891, 0.6038], ["O", "4e", 0.2595, 0.1299, 0.8733], ["O", "4e", 0.2828, 0.0256, 0.6529], ["O", "4e", 0.361, 0.6356, 0.1486], ["O", "4e", 0.3691, 0.0264, 0.2698], ["O", "4e", 0.4372, 0.6313, 0.7273]], "relaxed_in": "r²SCAN", "starting_structure": "a measured one from the Crystallography Open Database", "before_relaxation": {"space_group": "P2_1/c", "cell": {"a": 6.668, "b": 14.511, "c": 8.419, "beta": 105.09}, "sites": [["K", "4e", 0.0321, 0.0855, 0.3367], ["Ba", "4e", 0.4094, 0.7298, 0.4426], ["B", "4e", 0.044, 0.1542, 0.8642], ["B", "4e", 0.084, 0.2439, 0.6209], ["B", "4e", 0.295, 0.5611, 0.7278], ["B", "4e", 0.335, 0.1143, 0.7321], ["B", "4e", 0.42, 0.5474, 0.1748], ["O", "4e", 0.0111, 0.1848, 0.0195], ["O", "4e", 0.0153, 0.7304, 0.7581], ["O", "4e", 0.0897, 0.5746, 0.6933], ["O", "4e", 0.2464, 0.1877, 0.6057], ["O", "4e", 0.2609, 0.1304, 0.878], ["O", "4e", 0.2828, 0.0259, 0.6571], ["O", "4e", 0.362, 0.6354, 0.1487], ["O", "4e", 0.3672, 0.0254, 0.271], ["O", "4e", 0.4356, 0.6317, 0.7207]]}}, "values": {"volume_Å3_per_atom": 12.46, "density_g_per_cm3": 3.12, "formation_energy_eV_per_atom": -2.738, "cohesive_energy_eV_per_atom": 6.45, "band_gap_eV": 5.62, "least_direct_gap_eV": 5.64, "magnetic_order": "none"}, "measured": ["Measured at an unlisted temperature: a = 6.668 Å, b = 14.511 Å, c = 8.419 Å and β = 105.09° (Mutailipu et al., Inorganic Chemistry, 2016; COD 4348978). The relaxed volume is 1.4% larger. In the measured cell, the relaxed fractional coordinates put every atom within 0.06 Å of its measured place."], "notes_on_the_results": {"notes": ["Relaxed KBaB₅O₉: space group P2_1/c, 64 atoms in the primitive cell, 12.46 Å³ per atom, 3.12 g/cm³", "Neighbours: K has 8 O at 2.61 to 3.08 Å [1 more O at 3.67 Å]. Ba has 8 O at 2.71 to 2.95 Å [distorted BaO₈ hexagonal bipyramid]. B1 and B4 have 4 O at 1.44 to 1.52 Å. B2, B3 and B5 have 3 O at 1.33 to 1.41 Å. O1, O2 and O4 have 2 B at 1.36 to 1.51 Å (121 to 133° apart), 1 Ba at 2.74 to 2.95 Å and 1 K at 2.77 to 3.08 Å. O3 and O8 have 2 B at 1.35 to 1.47 Å (123 to 134° apart) and 1 K at 2.61 to 2.70 Å. O5 has 2 B at 1.44 and 1.45 Å (120° apart) and 1 Ba at 2.76 Å. O6 has 2 B at 1.39 and 1.46 Å (124° apart) and 2 K at 2.67 and 2.89 Å. O7 has 1 B at 1.33 Å, 2 Ba at 2.71 and 2.79 Å and 1 K at 2.76 Å. O9 has 2 B at 1.38 and 1.52 Å (123° apart) and 2 Ba at 2.74 and 2.80 Å. The shortest K–B distance is 3.05 Å, Ba–B 3.23 Å, K–K 3.77 Å and K–Ba 3.90 Å.", "Formation energy: −2.738 eV per atom, from bcc K (space group Im-3m), bcc Ba (space group Im-3m), α-rhombohedral B (space group R-3m) and O₂ molecules.", "Magnetism: no moments survive from a start with parallel spins.", "Band gap (r²SCAN): 5.62 eV, indirect, from a point near k = (0.26, 0, 0.13) to Γ. At their nearest, the two edges' k-points lie 0.30 Å⁻¹ apart. The least direct gap is 5.64 eV, at Γ. Here k is in the reciprocal axes of the conventional cell."]}, "run_times": {"this_calculation": ["The learned potential PET-MAD, first guess at the structure, which DFT may not use (64 atoms): 30 s on 4 vCPUs (AMD EPYC).", "r²SCAN single point, 2 runs (64 atoms): 21 s (48 k-points) and 68 s (12 k-points, spin-polarised) on 16 vCPUs.", "r²SCAN relaxation (64 atoms, 12 k-points, 7 steps): 27 s on 16 vCPUs (AMD EPYC).", "r²SCAN single point with band energies, 2 runs (64 atoms, 12 k-points): 17 s (bands at 15 k-points) and 2.4 min (bands at 47 k-points) on 16 vCPUs.", "Together these used 76 vCPU-minutes."]}}